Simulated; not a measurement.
{"formula": "LaIr2GeAs", "space_group": "P4/nmm", "property": "Bader charges", "method": {"name": "r²SCAN, with Bader's analysis of the density", "program": "our DFT code", "known_error": "In our tests on over 100 crystals, our DFT code's and VASP's mean charges of an element differed by 0.01 e in the median, and by about 0.3 e at most, in perchlorates, where our DFT code's match a calculation with all the electrons."}, "notes": ["Sites are numbered by element in the order of the structure's list, and are given only where an element's atoms differ by 0.05 e or more.", "A Bader charge is not an oxidation state: in a salt it's usually smaller, and in an alloy it also counts how the atoms share the space.", "Our own script averages the atoms' charges, and gives any maximum of the density on a bond between two like atoms of a non-metal or metalloid to those atoms.", "Electrons between the atoms, as in an electride, count as an atom's unless the density has a maximum there.", "The values leave out spin–orbit coupling."], "structure": {"origin_choice": 2, "cell": {"a": 4.364, "c": 9.859}, "sites": [["La", "2c", 0.25, 0.25, 0.259], ["Ir", "2a", 0.75, 0.25, 0], ["Ir", "2c", 0.25, 0.25, 0.6152], ["Ge", "2c", 0.25, 0.25, 0.8689], ["As", "2b", 0.75, 0.25, 0.5]], "relaxed_in": "r²SCAN", "starting_structure": "a calculated one from the Open Quantum Materials Database"}, "values": {"mean_charges_e": {"La": 1.64, "Ir": -0.91, "Ge": 0.25, "As": -0.07}, "charges_of_unlike_sites_e": {"Ir1": -0.88, "Ir2": -0.94}, "mean_basin_volumes_Å3": {"La": 20.2, "Ir": 21.4, "Ge": 15.1, "As": 15.7}}, "ground_state": {"method": "r²SCAN", "program": "our DFT code", "energy_above_hull_meV_per_atom": 0, "magnetic_order": "none"}, "run_times": {"this_property": ["Our DFT code, r²SCAN single point with Bader charges (10 atoms, 486 k-points): 40 s on 4 vCPUs (AMD EPYC)."]}}